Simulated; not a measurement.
{"formula": "ZrF4·3H2O", "space_group": "P-1", "property": "Bader charges", "method": {"name": "r²SCAN+rVV10, with Bader's analysis of the density", "program": "our DFT code", "known_error": "In our tests on over 100 crystals, our DFT code's and VASP's mean charges of an element differed by 0.01 e in the median, and by about 0.3 e at most, in perchlorates, where our DFT code's match a calculation with all the electrons."}, "notes": ["A Bader charge is not an oxidation state: in a salt it's usually smaller, and in an alloy it also counts how the atoms share the space.", "Our own script averages the atoms' charges, and gives any maximum of the density on a bond between two like atoms of a non-metal or metalloid to those atoms.", "The remaining notes are on the crystal's structure and ground state.", "In a crystal of molecules, the gap in r²SCAN+rVV10 was typically 35 to 45% narrower than by G₀W₀ in our tests."], "structure": {"cell": {"a": 5.794, "b": 6.538, "c": 7.552, "alpha": 75.69, "beta": 75.8, "gamma": 65.88}, "sites": [["Zr", "2i", 0.1127, 0.1511, 0.2817], ["O", "2i", 0.2247, 0.7008, 0.8815], ["O", "2i", 0.316, 0.3475, 0.3372], ["O", "2i", 0.4735, 0.076, 0.7368], ["H", "2i", 0.2003, 0.7836, 0.9827], ["H", "2i", 0.2414, 0.5442, 0.9416], ["H", "2i", 0.2593, 0.4425, 0.4338], ["H", "2i", 0.3491, 0.0674, 0.6752], ["H", "2i", 0.3848, 0.1631, 0.8382], ["H", "2i", 0.4889, 0.3351, 0.2725], ["F", "2i", 0.16, 0.5863, 0.605], ["F", "2i", 0.1618, 0.8996, 0.1504], ["F", "2i", 0.1695, 1.0039, 0.5607], ["F", "2i", 0.2488, 0.2922, 0.0234]], "relaxed_in": "r²SCAN+rVV10", "starting_structure": "a measured one from the Crystallography Open Database"}, "values": {"mean_charges_e": {"Zr": 2.87, "O": -1.27, "H": 0.66, "F": -0.76}, "mean_basin_volumes_Å3": {"Zr": 9.4, "O": 15.7, "H": 1.5, "F": 14.7}}, "ground_state": {"method": "r²SCAN+rVV10", "program": "our DFT code", "energy_above_hull_meV_per_atom": 0, "magnetic_order": "none"}, "run_times": {"this_property": ["Our DFT code, r²SCAN+rVV10 single point with Bader charges (28 atoms, 168 k-points): 17 s on 16 vCPUs (AMD EPYC)."]}}